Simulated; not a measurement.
{"property": "how strain changes a point defect's energies", "host": "fluorite-type NiSi2", "formula": "NiSi2", "defect": "Sb on a site of Si", "symbol": "Sb_Si", "method": "Plane-wave PAW DFT, in a supercell of 96 sites with 6×6×6 k-points, Methfessel–Paxton smearing of 0.2 eV and the defect's own symmetry, at 0 K and without vibrations, dispersion or spin–orbit coupling. It started on that site and was rattled and relaxed, and no other site was searched. PBEsol relaxed the atoms to 0.005 eV/Å without strain, and to 0.01 at each strain of the series. r²SCAN and RPBE each moved the atoms again, without strain. Each method has its own lattice and elastic constants, and its cutoff's middle is 390 eV in PBEsol, 570 eV in r²SCAN and 390 eV in RPBE. Each relaxed cell was searched for lower electronic states of that symmetry. A strained one starts from the unstrained structure and magnetic order, so another form may come lower under strain. Dipoles come from the stress less the perfect supercell's, averaged over the defect's own symmetry.", "known_error": "On about 4×4×4 k-points the main method (PBEsol, or RPBE in Fe, Co and Ni) missed 63 measured volumes of solutes and vacancies in elemental metals by just over 25% of their mean size on average, with every clear sign right, which narrowly fails a mark that was set beforehand. It was worst in iron and for both vacancies that were checked, whose contractions came out about twice the measured ones. No compound was checked. The series' departures from straight lines depend on the k-mesh, and are unsure.", "definitions": "Strain and stress are positive in tension. The conventional cell's a lies along x and its b in the plane of x and y, and tensors are listed as xx, yy, zz, yz, xz and xy. The elastic dipole is minus the formation energy's slope in the strain, with the atoms' chemical potentials fixed. The relaxation volume is that energy's slope in the pressure, where 1 Å³ is 6.24 meV/GPa. It's the crystal's change of volume at a fixed number of sites. An atom's listed neighbours are only its nearest, and may leave out bonds that are over about a tenth longer. Under biaxial strain the crystal is a film on the named plane with a free face, and under uniaxial stress a bar along the named direction with free sides, both by linear elasticity.", "notes": [], "host_crystal": {"space_group": "Fm-3m", "a_b_c_Å": {"PBEsol": [5.39, 5.39, 5.39], "r²SCAN": [5.386, 5.386, 5.386], "RPBE": [5.479, 5.479, 5.479]}, "volume_per_atom_Å3": {"PBEsol": 13.05, "r²SCAN": 13.02, "RPBE": 13.7}, "bulk_modulus_GPa": {"PBEsol": 160, "r²SCAN": 162, "RPBE": 138}, "elastic_constants_in_PBEsol_GPa": {"C11": 198, "C12": 141, "C44": 81}}, "structure_in_PBEsol": {"point_group_within_0.04_Å": "-43m", "in_words": "One Sb has 4 Ni at 2.47 Å, and lies on a site of Si, which in the perfect crystal has 4 neighbours at a mean 2.33 Å.", "nearest_atoms_Å": ["Sb 0.00 0.00 0.00", "Ni -1.43 -1.43 -1.43", "Ni 1.43 1.43 -1.43", "Ni 1.43 -1.43 1.43", "Ni -1.43 1.43 1.43"]}, "Bader_charges_and_volumes_in_PBEsol": "Sb +0.30 e and 18.5 Å³; the perfect host's Ni -0.98 e and 13.4 Å³; the perfect host's Si +0.49 e and 12.9 Å³", "elastic_dipole_eV": {"PBEsol": [13.4, 13.4, 13.4, 0.0, 0.0, 0.0], "r²SCAN": [14.3, 14.3, 14.3, 0.0, 0.0, 0.0], "RPBE": [12.7, 12.7, 12.7, 0.0, 0.0, 0.0]}, "relaxation_volume_Å3": {"PBEsol": 13.4, "r²SCAN": 14.2, "RPBE": 14.8}, "slopes_of_the_formation_energy": {"meV_per_%_of_biaxial_strain": {"(0 0 1)": {"PBEsol": -77, "r²SCAN": -88, "RPBE": -74}}, "meV_per_%_of_strain_under_uniaxial_stress": {"[1 0 0]": {"PBEsol": -22, "r²SCAN": -26, "RPBE": -22}}}, "agreement_of_the_methods": "Each of the defect's volumes and slopes has 3 methods. Of the 3 that aren't close to zero, they agree on every sign, and their range is a median 16% of the largest size.", "series_in_PBEsol": {"hydrostatic_pressure": {"volume_change_%": [-1.5, 0.0, 1.5], "pressure_GPa": [2.49, 0.0, -2.32], "defect": {"change_in_formation_energy_meV": [204, 0, -197], "mean_distance_from_Sb_to_its_4_nearest_Ni_Å": [2.454, 2.468, 2.481]}}, "biaxial_strain_on_(0 0 1)": {"strain_%": [-2.0, -1.0, 0.0, 1.0, 2.0], "stress_GPa": [-3.0, -1.44, 0.0, 1.37, 2.76], "volume_change_per_unit_strain": 0.57, "defect": {"change_in_formation_energy_meV": [160, 77, 0, -74, -134], "mean_distance_from_Sb_to_its_4_nearest_Ni_Å": [2.458, 2.462, 2.468, 2.472, 2.475]}}, "uniaxial_stress_along_[1 0 0]": {"strain_%": [-1.0, 0.0, 1.0], "stress_GPa": [-0.8, 0.0, 0.81], "volume_change_per_unit_strain": 0.17, "defect": {"change_in_formation_energy_meV": [23, 0, -22], "mean_distance_from_Sb_to_its_4_nearest_Ni_Å": [2.466, 2.468, 2.469]}}}, "run_times": ["PBEsol relaxation, in the DFT code (96 atoms): 35 s on 16 vCPUs (AMD EPYC).", "PBEsol relaxation and search for lower states of the perfect supercell, in the DFT code (96 atoms): 55 s on 16 vCPUs (AMD EPYC).", "PBEsol relaxation and search for lower states, in the DFT code (96 atoms): 160 s on 16 vCPUs (AMD EPYC).", "PBEsol relaxations and searches for lower states under strain of the perfect supercell, in the DFT code, 3 runs (96 atoms): 97 to 246 s each on 16 vCPUs (AMD EPYC).", "PBEsol relaxations and searches for lower states under strain, in the DFT code, 3 runs (96 atoms): 293 to 856 s each on 16 vCPUs (AMD EPYC).", "r²SCAN relaxation and search for lower states of the perfect supercell, in the DFT code (96 atoms): 91 s on 16 vCPUs (AMD EPYC).", "r²SCAN relaxation and search for lower states, in the DFT code (96 atoms): 389 s on 16 vCPUs (AMD EPYC).", "RPBE relaxation and search for lower states of the perfect supercell, in the DFT code (96 atoms): 55 s on 16 vCPUs (AMD EPYC).", "RPBE relaxation and search for lower states, in the DFT code (96 atoms): 187 s on 16 vCPUs (AMD EPYC)."]}